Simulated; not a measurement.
{"formula": "K2Cu3CoF12", "space_group": "P-1", "property": "electric field gradients and quadrupole couplings", "method": {"name": "r²SCAN+U (U = 3 eV on Cu and 2.3 eV on Co)", "program": "dft", "known_error": "In our tests on 74 crystals, none a known magnet or with a U, 83 quadrupole couplings lay typically 10% from the measured ones, but small ones can be far off, and in four salts with nearly degenerate d orbitals Fe's Mössbauer splittings were mostly 1.6 to 3 times too large."}, "notes": ["The gradients are for atoms at rest. Vzz is the tensor's principal value of largest size. A coupling is the size of eQVzz/h, for the isotope's tabulated quadrupole moment Q (Stone, IAEA, INDC(NDS)-0833, 2021). A site's number counts its element's sites in the structure's order.", "The gradients are those of the magnetic state, whose order, uneven filling of the orbitals or slight distortion can give a site a gradient or an asymmetry that the structure's symmetry forbids. Where it makes a site's atoms differ, the largest is given. An NQR line leaves out the hyperfine field of that order, which would split it.", "The remaining notes are on the crystal's structure and ground state.", "In our tests on five chlorides and bromides, the gap in r²SCAN with a U was up to 1.5 eV too narrow. We have tested no fluoride, whose gap may be several eV too narrow.", "r²SCAN+U can choose the wrong magnetic order, or give one to a crystal that really has none.", "Where Cu is beyond divalent, the gap and the moments can be false: r²SCAN with a U gave both to LaCuO₃, whose films are paramagnetic metals (Wang et al., arXiv:2504.07369, 2025).", "With a U, an order of the d orbitals can distort a crystal far more than it really does."], "caution": "Some of these results are doubtful; see the notes after them.", "structure": {"cell": {"a": 6.493, "b": 7.033, "c": 7.063, "alpha": 61.76, "beta": 88.72, "gamma": 63.61}, "sites": [["K", "2i", 0.3925, 0.6806, 0.686], ["Cu", "1a", 0, 0, 0], ["Cu", "1c", 0, 0.5, 0], ["Cu", "1d", 0.5, 0, 0], ["Co", "1g", 0, 0.5, 0.5], ["F", "2i", 0.0484, 0.3542, 0.3098], ["F", "2i", 0.1086, 0.1539, 0.7483], ["F", "2i", 0.1459, 0.7078, 0.9914], ["F", "2i", 0.2894, 0.8981, 0.1695], ["F", "2i", 0.3016, 0.4333, 0.5342], ["F", "2i", 0.3671, 0.2769, 0.029]], "relaxed_in": "r²SCAN+U (U = 3 eV on Cu and 2.3 eV on Co)", "starting_structure": "a calculated one from the Alexandria database"}, "values": {"sites": {"K": {"Vzz_1e21_V_per_m2": -2.18, "asymmetry": 0.91, "isotope": "39K", "quadrupole_coupling_size_MHz": 3.18, "highest_NQR_line_MHz": 1.8}, "Cu1": {"Vzz_1e21_V_per_m2": 4.45, "asymmetry": 0.68, "Vzz_axis": "towards a neighbouring F", "isotope": "63Cu", "quadrupole_coupling_size_MHz": 23.7, "highest_NQR_line_MHz": 12.7}, "Cu2": {"Vzz_1e21_V_per_m2": 26.2, "asymmetry": 0.24, "Vzz_axis": "towards a neighbouring F", "isotope": "63Cu", "quadrupole_coupling_size_MHz": 139, "highest_NQR_line_MHz": 70.3}, "Cu3": {"Vzz_1e21_V_per_m2": -16.3, "asymmetry": 0.17, "Vzz_axis": "at 90° to its shortest bond (to F)", "isotope": "63Cu", "quadrupole_coupling_size_MHz": 86.7, "highest_NQR_line_MHz": 43.5}, "Co": {"Vzz_1e21_V_per_m2": 10.7, "asymmetry": 0.26, "isotope": "59Co", "quadrupole_coupling_size_MHz": 109, "highest_NQR_line_MHz": 23.2}, "F1": {"Vzz_1e21_V_per_m2": 11.0, "asymmetry": 0.36}, "F2": {"Vzz_1e21_V_per_m2": 13.2, "asymmetry": 0.3}, "F3": {"Vzz_1e21_V_per_m2": 12.7, "asymmetry": 0.39}, "F4": {"Vzz_1e21_V_per_m2": 12.6, "asymmetry": 0.74}, "F5": {"Vzz_1e21_V_per_m2": 7.19, "asymmetry": 0.06}, "F6": {"Vzz_1e21_V_per_m2": 9.98, "asymmetry": 0.43}}}, "ground_state": {"method": "r²SCAN+U", "program": "dft", "energy_above_hull_meV_per_atom": 1, "magnetic_order": "ferrimagnetic", "kind_of_order_is_decided_in_this_method": false}, "notes_on_the_results": {"notes": ["By Löwdin's projections, Cu1's d orbitals hold 8.79 electrons, and dxy + dx²−y² − (dxz + dyz)/2 − dz² is +0.05, with z along the axis of Vzz; Cu2's d orbitals hold 9.12 electrons, and dxy + dx²−y² − (dxz + dyz)/2 − dz² is +0.77, with z along the axis of Vzz; Cu3's d orbitals hold 9.16 electrons, and dxy + dx²−y² − (dxz + dyz)/2 − dz² is −0.74, with z along the axis of Vzz. These counts move charge from anions to cations, so they compare only between sites with like neighbours, and to about 0.03 electron. A positive imbalance makes Vzz more positive, but uneven p orbitals, which aren't counted, often outweigh it.", "Where the asymmetry is near 1, Vzz's sign and axis say little.", "The remaining notes are on the crystal's structure and ground state.", "The crystal's relaxation moved far from the starting structure.", "The crystal's relaxation began in space group R-3m with 18 atoms in the primitive cell, and didn't keep that symmetry.", "The magnetic order is undecided, since the order that was lowest in rougher runs has no final run on this structure.", "The pattern of the opposed spins is in doubt, since the order that was lowest in rougher runs seems to lack a change of structure by which the ground state gained.", "The electrons with a U may settle in several states, and this is the lowest that a search found in this cell."]}, "run_times": {"this_property": ["r²SCAN+U single point with electric field gradients (18 atoms, 180 k-points, spin-polarised): 89 s on 16 vCPUs (Intel Xeon).", "r²SCAN+U single point (18 atoms, 180 k-points, spin-polarised): 91 s on 16 vCPUs (Intel Xeon).", "Together these used 48 vCPU-minutes."]}}